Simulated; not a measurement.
{"formula": "Rb4La3BiS8", "space_group": "R-3m", "property": "effective masses", "method": {"name": "r²SCAN+rVV10 without spin–orbit coupling or phonons, as the bare bands' conductivity masses, averaged over each edge's carriers at 300 K", "program": "The DFT code and BoltzTraP2 26.3.1", "known_error": "Without spin–orbit coupling, masses in compounds of Tl, Pb, Bi, Po or At can be far off, and in our tests on two lead chalcogenides were about four times the measured ones or more."}, "notes": ["A carrier's mass is the harmonic mean over directions.", "The distance to the next band is the least at one k-point, among the states within 0.1 eV of the edge.", "Spin–orbit coupling on its heavy atoms can change the masses markedly.", "The calculated cell is nearly 4 copies of a smaller one. That folds the bands, so the next band can be the same one, brought from another wavevector.", "The remaining notes are on the crystal's structure and ground state.", "Without spin–orbit coupling, the gap in r²SCAN+rVV10 of a compound of Pb, Bi or Po can be far wider than the real one, as it is in PbTe and Bi₂Te₃.", "With spin–orbit coupling a gap in r²SCAN+rVV10 is usually too narrow, so it needn't be nearer the real one than the gap without."], "structure": {"cell": {"a": 8.513, "c": 22.819}, "sites": [["Rb", "3a", 0, 0, 0], ["Rb", "9e", 0.5, 0, 0], ["La", "9d", 0.5, 0, 0.5], ["Bi", "3b", 0, 0, 0.5], ["S", "6c", 0, 0, 0.2339], ["S", "18h", 0.1647, 0.8353, 0.5672]], "relaxed_in": "r²SCAN+rVV10", "starting_structure": "a calculated one from the Alexandria database"}, "values": {"electron_mass_mₑ": 0.8, "electron_masses_by_direction_mₑ": {"in the ab plane": 0.83, "along c": 0.75}, "electron_density_of_states_mass_mₑ": 1.3, "effective_density_of_conduction_states_at_300_K_per_cm3": 3.7e+19, "distance_to_the_next_conduction_band_eV": 0.0, "hole_mass_mₑ": 1.8, "hole_masses_by_direction_mₑ": {"in the ab plane": 1.3, "along c": 13}, "hole_density_of_states_mass_mₑ": 7.0, "effective_density_of_valence_states_at_300_K_per_cm3": 4.7e+20, "distance_to_the_next_valence_band_eV": 0.22}, "ground_state": {"method": "r²SCAN+rVV10", "program": "dft", "energy_above_hull_meV_per_atom": 0, "magnetic_order": "none"}, "notes_on_the_results": {"notes": ["Two bands meet at the conduction bottom, to within 5 meV."]}, "run_times": {"this_property": ["r²SCAN+rVV10 single point with band energies, 5 runs (16 atoms, 25 k-points): from 11 s (bands at 19 k-points) to 57 s (bands at 320 k-points) on 16 vCPUs (Intel Xeon), summing to 3.0 min.", "r²SCAN+rVV10 single point with band energies, 2 runs (16 atoms, 25 k-points): 15 s (bands at 6 k-points) and 18 s (bands at 1 k-point) on 4 vCPUs (Intel Xeon).", "BoltzTraP2, band interpolation and Boltzmann transport (16 atoms, 10 bands, 378 irreducible k-points): 9 s on 4 vCPUs (AMD EPYC).", "Together these used 51 vCPU-minutes."]}}